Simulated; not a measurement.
{"formula": "ScAg7Zn5", "space_group": "Imm2", "property": "Bader charges", "method": {"name": "r²SCAN, with Bader's analysis of the density", "program": "our DFT code", "known_error": "In our tests on over 100 crystals, our DFT code's and VASP's mean charges of an element differed by 0.01 e in the median, and by about 0.3 e at most, in perchlorates, where our DFT code's match a calculation with all the electrons."}, "notes": ["Sites are numbered by element in the order of the structure's list, and are given only where an element's atoms differ by 0.05 e or more.", "A Bader charge is not an oxidation state: in a salt it's usually smaller, and in an alloy it also counts how the atoms share the space.", "Our own script averages the atoms' charges, and gives any maximum of the density on a bond between two like atoms of a non-metal or metalloid to those atoms.", "Electrons between the atoms, as in an electride, count as an atom's unless the density has a maximum there."], "values": {"mean_charges_e": {"Sc": 1.62, "Ag": -0.32, "Zn": 0.12}, "charges_of_unlike_sites_e": {"Ag1": -0.32, "Ag2": -0.19, "Ag3": -0.35, "Ag4": -0.42, "Ag5": -0.25, "Zn1": 0.06, "Zn2": 0.13}, "mean_basin_volumes_Å3": {"Sc": 13.2, "Ag": 18.9, "Zn": 13.8}}, "structure": {"cell": {"a": 5.094, "b": 9.137, "c": 9.222}, "sites": [["Sc", "2a", 0, 0, 0], ["Ag", "2a", 0, 0, 0.3449], ["Ag", "2a", 0, 0, 0.6499], ["Ag", "2b", 0, 0.5, 0.2843], ["Ag", "4d", 0, 0.2996, 0.5088], ["Ag", "4d", 0, 0.3457, 0.0031], ["Zn", "2b", 0, 0.5, 0.7245], ["Zn", "8e", 0.2493, 0.2515, 0.7563]], "relaxed_in": "r²SCAN", "starting_structure": "a calculated one from the Alexandria database"}, "ground_state": {"method": "r²SCAN", "program": "our DFT code", "energy_above_hull_meV_per_atom": 27, "magnetic_order": "none"}, "run_times": {"this_property": ["Our DFT code, r²SCAN single point with Bader charges (13 atoms, 500 k-points): 32 s on 16 vCPUs (Intel Xeon)."]}}